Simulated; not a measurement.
{"formula": "TlBr", "space_group": "Cmcm", "property": "Seebeck coefficient against doping and temperature", "of": {"carriers": "holes"}, "method": {"name": "Boltzmann equation at a constant relaxation time, on r²SCAN's bands with spin–orbit coupling and without rVV10", "program": "The DFT code and BoltzTraP2 26.3.1", "known_error": "In our only tests with gaps over 1 eV in r²SCAN, on three oxides and TiCoSb, whose gaps reach 2.2 eV, it fell short of all 14 measured coefficients, typically by a third."}, "notes": ["BoltzTraP2 interpolated the bands from 306 k-points that symmetry leaves distinct, and misses further points near the edges by about 2 meV.", "Each mass is that of one parabolic band with as many holes and the same conductivity or Seebeck coefficient.", "The values without an axis are for grains of all orientations side by side.", "While one sign of carrier conducts, the coefficient depends on how the relaxation time changes with energy, and not on its length. The second set of values has scattering in proportion to the density of states, which in doped crystals missed measurements by more, nearly always falling short, and sometimes had the wrong sign.", "Doping only moves the Fermi level in the static crystal's bands, which is crude at 10²¹ per cm³. Phonon drag and polarons are left out, and whether the crystal can be so doped or so heated isn't calculated.", "The remaining notes are on the crystal's structure and ground state.", "A real form can lie above another if it is made at high pressure or temperature. DFT can also misrank two forms, as r²SCAN puts rutile above anatase, and hcp Co above bcc.", "Without spin–orbit coupling, the gap in r²SCAN+rVV10 of a halide of Tl or Pb is typically about 10% too narrow.", "With spin–orbit coupling a gap in r²SCAN+rVV10 is usually too narrow, so it needn't be nearer the real one than the gap without."], "structure": {"cell": {"a": 4.31, "b": 12.223, "c": 4.963}, "sites": [["Tl", "4c", 0, 0.1081, 0.25], ["Br", "4c", 0, 0.3628, 0.25]], "relaxed_in": "r²SCAN+rVV10", "starting_structure": "a calculated one from the Materials Project"}, "values": {"net_doping_per_cm3": [1e+18, 1e+19, 1e+20, 1e+21], "seebeck_coefficient_microvolt_per_K": {"300 K": [463, 270, 105, 46], "600 K": [571, 375, 195, 90], "900 K": [651, 454, 267, 132]}, "seebeck_coefficient_with_scattering_by_density_of_states_microvolt_per_K": {"300 K": [403, 211, 56, 13], "600 K": [496, 299, 119, 18], "900 K": [557, 360, 171, 36]}, "seebeck_coefficient_by_axis_microvolt_per_K": {"a": {"300 K": [471, 277, 117, 49], "600 K": [585, 389, 208, 97], "900 K": [667, 470, 281, 141]}, "b": {"300 K": [462, 268, 105, 30], "600 K": [558, 362, 178, 71], "900 K": [628, 431, 243, 119]}, "c": {"300 K": [460, 266, 97, 48], "600 K": [567, 371, 194, 89], "900 K": [649, 452, 266, 128]}}, "conductivity_over_relaxation_time_1e18_per_ohm_m_s": {"300 K": [0.054, 0.54, 4.7, 33], "600 K": [0.045, 0.45, 4.1, 31], "900 K": [0.038, 0.38, 3.6, 29]}, "conductivity_over_relaxation_time_by_axis_1e18_per_ohm_m_s": {"a": {"300 K": [0.048, 0.47, 4.4, 37], "600 K": [0.043, 0.43, 4.1, 35], "900 K": [0.039, 0.39, 3.8, 33]}, "b": {"300 K": [0.036, 0.35, 3.1, 14], "600 K": [0.029, 0.28, 2.6, 14], "900 K": [0.022, 0.22, 2.0, 13]}, "c": {"300 K": [0.08, 0.79, 6.6, 49], "600 K": [0.064, 0.63, 5.7, 45], "900 K": [0.053, 0.53, 5.1, 40]}}, "fermi_level_below_the_valence_band_top_eV": {"300 K": [-0.08, -0.01, 0.08, 0.3], "600 K": [-0.21, -0.09, 0.05, 0.28], "900 K": [-0.38, -0.2, -0.01, 0.25]}, "conductivity_mass_in_electron_masses": {"300 K": [0.52, 0.53, 0.6, 0.85], "600 K": [0.62, 0.63, 0.68, 0.9], "900 K": [0.74, 0.74, 0.78, 0.98]}, "seebeck_mass_in_electron_masses": {"300 K": [0.79, 0.8, 0.82, 1.5], "600 K": [0.91, 0.92, 0.99, 1.6], "900 K": [1.1, 1.1, 1.2, 1.7]}, "highest_power_factor_over_relaxation_time_1e10_W_per_m_K2_s": {"300 K": 7.3, "600 K": 25, "900 K": 50}, "doping_at_that_power_factor_per_cm3": {"300 K": 7e+20, "600 K": 1e+21, "900 K": 1e+21}, "seebeck_coefficient_at_that_power_factor_microvolt_per_K": {"300 K": 54, "600 K": 90, "900 K": 132}, "with_a_coefficient_of_at_least_100_microvolt_per_K": {"highest_power_factor_over_relaxation_time_1e10_W_per_m_K2_s": {"300 K": 5.5, "600 K": 24}, "doping_at_that_power_factor_per_cm3": {"300 K": 5e+19, "600 K": 7e+20}, "seebeck_coefficient_at_that_power_factor_microvolt_per_K": {"300 K": 147, "600 K": 100}}, "gap_of_these_bands_eV": 2.13}, "ground_state": {"method": "r²SCAN+rVV10", "program": "dft", "energy_above_hull_meV_per_atom": 9, "magnetic_order": "none"}, "notes_on_the_results": {"notes": ["The bands have a gap of 2.13 eV, against a gap of 2.43 eV without spin–orbit coupling.", "Within 0.3 eV of their top, the valence bands have maxima at a point near k = (0, 1, 0.4) (2 valleys). Here k is in the reciprocal axes of the conventional cell. Valleys with a barrier of under 15 meV between them count as one.", "The highest power factor is sought among the dopings of 10¹⁷ to 10²¹ per cm³ that give the coefficient the carriers' own sign, and leave the Fermi level within 0.5 eV of the gap. At 600 and 900 K it is still rising at one of those limits. At 300 and 600 K its coefficient is under 100 μV/K in size, so the carriers' own conduction of heat would leave a poor thermoelectric.", "The remaining notes are on the crystal's structure and ground state.", "The crystal lies 9 meV per atom above another structure of this formula, a measured one (COD 9008825) in space group Pm-3m."]}, "run_times": {"this_property": ["r²SCAN single point, 2 runs (4 atoms): 6 s (72 k-points) and 6 s (270 k-points) on 4 vCPUs (AMD EPYC).", "r²SCAN single point with band energies, 3 runs (4 atoms, 72 k-points): from 5 s (bands at 25 k-points) to 11 s (bands at 97 k-points) on 4 vCPUs (AMD EPYC), summing to 21 s.", "r²SCAN+SOC single point with band energies, 2 runs (4 atoms, 72 k-points): 13 s (bands at 60 k-points) and 16 s (bands at 4 k-points) on 4 vCPUs.", "r²SCAN+SOC single point with band energies, 2 runs (4 atoms, 72 k-points): 10 s (bands at 123 k-points) and 13 s (bands at 147 k-points) on 16 vCPUs (AMD EPYC).", "BoltzTraP2, band interpolation and Boltzmann transport (4 atoms, 4 bands, 306 irreducible k-points): 16 s on 4 vCPUs (AMD EPYC).", "BoltzTraP2, band interpolation and search for valleys (4 atoms, 4 bands, 306 irreducible k-points): 13 s on 4 vCPUs (AMD EPYC).", "Together these used 12 vCPU-minutes."]}}